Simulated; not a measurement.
{"formula": "CaN", "space_group": "C2/m", "property": "relaxed structure and formation energy", "method": {"name": "r²SCAN", "program": "dft", "known_error": "On compounds other than oxides and halides in our tests, it missed measured formation enthalpies by 0.06 eV per atom and volumes by 1.6% on average. Its competing phases and elements may have used any of our builds. Put on one zero, their energies agreed within 0.13 meV per atom in nine of ten, but about one magnetic run in fifty ended in another state."}, "notes": ["A learned potential took the relaxation's first steps, and DFT finished it. No distortion of lower symmetry was looked for, except any that an order of spins or orbitals brings, so the crystal may be unstable against one.", "The hull is built from a list of measured and predicted phases of these elements, in the same method. Most of those were relaxed by a learned potential and then loosely by DFT, which in a few left the potential's cell as it was.", "A label such as Ca1 counts that element's sites, in the structure's order.", "The formation energy is relative to fcc Ca and N₂ molecules.", "Its gap is called direct or indirect in the zone of the magnetic cell, which is twice as large as the crystal's primitive cell and folds its bands.", "r²SCAN can choose the wrong magnetic order, or give one to a crystal that really has none."], "caution": "Some of these results are doubtful; see the notes after them.", "values": {"formation_energy_eV_per_atom": -0.856, "energy_above_hull_meV_per_atom": 0, "cohesive_energy_eV_per_atom": 4.29, "band_gap_eV": 0.64, "gap_is_direct": true, "least_direct_gap_eV": 0.64, "density_g_per_cm3": 2.56, "volume_Å3_per_atom": 17.54, "magnetic_order": "antiferromagnetic", "kind_of_order_is_decided_in_this_method": true, "net_moment_μB_per_formula_unit": 0.0, "dimensions_of_bonding": 3, "is_polar": false, "nearest_neighbours_Å": {"N–N": 1.24, "Ca–N": 2.37}, "neighbours": {"Ca1": "7 N at 2.43 to 2.78 Å", "Ca2": "4 N (2 at 2.37, 1 at 2.41 and 1 at 2.42 Å) [CaN₄, with angles of 95, 97 and 161°]", "N1": "6 Ca at 2.37 to 2.46 Å", "N2": "1 N at 1.24 Å and 5 Ca (1 at 2.41, 2 at 2.65 and 2 at 2.78 Å)"}, "shortest_distances_of_other_pairs_Å": {"Ca–Ca": 3.16}, "lowest_mixture_of_other_formulas": [{"formula": "Ca3N2", "space_group": "Ia-3", "share_of_atoms": 0.625, "formation_energy_eV_per_atom": -0.953, "structure_is_from": "the Materials Project"}, {"formula": "CaN2", "space_group": "I4/mmm", "share_of_atoms": 0.375, "formation_energy_eV_per_atom": -0.648, "structure_is_from": "the Materials Project"}], "energy_above_that_mixture_meV_per_atom": -18}, "structure": {"cell": {"a": 12.659, "b": 3.552, "c": 6.264, "beta": 94.73}, "sites": [["Ca", "4i", 0.1455, 0, 0.4135], ["Ca", "4i", 0.3414, 0, 0.1143], ["N", "4i", 0.2589, 0, 0.7522], ["N", "4i", 0.4761, 0, 0.4093]], "relaxed_in": "r²SCAN", "before_relaxation": {"source": "a guess, made by putting other elements into another crystal's structure, and relaxing or resizing it with learned potentials", "space_group": "C2/m", "cell": {"a": 12.573, "b": 3.528, "c": 6.28, "beta": 95.03}, "sites": [["Ca", "4i", 0.1463, 0, 0.4074], ["Ca", "4i", 0.345, 0, 0.1131], ["N", "4i", 0.2568, 0, 0.7517], ["N", "4i", 0.4755, 0, 0.411]]}}, "notes_on_the_results": {"notes": ["Through its 7 N, Ca1 shares faces with 3 Ca, edges with 7 Ca, and corners with 7 Ca. Through its 4 N, Ca2 shares edges with 5 Ca, and corners with 9 Ca (Ca–N–Ca 97 to 175°).", "Learned potentials relaxed some other structures of this formula and put them higher, and DFT didn't calculate them. The nearest is in space group Fm-3m, and is estimated to lie about 430 meV per atom higher.", "The relaxed crystal is itself among the listed phases, one built by analogy with a form of SrN.", "Where a spin is spread over several atoms, as here, the gap in r²SCAN was typically about half of HSE06's in our tests."]}, "run_times": {"relaxation_and_ground_state": ["The learned potential PET-MAD, first guess at the structure, which DFT may not use (8 atoms): 12 s on 4 vCPUs (AMD EPYC).", "r²SCAN single point, 2 runs (8 atoms): 7 s (80 k-points, spin-polarised) and 13 s (384 k-points, light settings) on 4 vCPUs (AMD EPYC).", "r²SCAN single point, 9 runs (spin-polarised): from 9 s (16 atoms, 192 k-points, light settings) to 22 s (16 atoms, 144 k-points) on 16 vCPUs, summing to 2.2 min.", "r²SCAN relaxation, 3 runs (spin-polarised): from 13 s (16 atoms, 64 k-points, 6 steps) to 14 s (8 atoms, 270 k-points, 8 steps) on 16 vCPUs (AMD EPYC), summing to 40 s.", "r²SCAN single point with band energies, 3 runs (16 atoms, 144 k-points, spin-polarised): from 11 s (bands at 30 k-points) to 32 s (bands at 260 k-points) on 16 vCPUs (AMD EPYC), summing to 56 s.", "Together these used 62 vCPU-minutes."]}}